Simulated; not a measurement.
{"formula": "Dy", "space_group": "P6_3/mmc", "property": "the elastic constants, and the bulk, shear and Young's moduli", "method": {"name": "small strains, starting from the crystal as relaxed in RPBE", "program": "our DFT code", "run_in": "RPBE", "as_run": ["Our DFT code strained the relaxed crystal, in RPBE."], "in_general": "The cell is strained slightly along each independent direction, its atoms are relaxed, and the elastic constants are read from the stresses, in the ground state's own method and magnetic order. The moduli are Hill's means for a dense polycrystal at 0 K. They say how a perfect crystal gives at first, and nothing of when it yields or breaks. Our DFT code, VASP or ABINIT gives the forces and stresses, and our own scripts fit the constants to them. Outside our DFT code they also relax the atoms, and they correct VASP's stress for its cutoff.", "caveats": ["Our PAW files hold the 4f electrons of Dy in the core, as those of a trivalent ion, so its 4f moments and levels are left out unless a method treats that shell by name."]}, "notes": ["Our DFT code strained the relaxed crystal, in RPBE."], "values": {"bulk_modulus_in_GPa": 39, "shear_modulus_in_GPa": 26, "Young's_modulus_in_GPa": 64}, "structure": {"cell": {"a": 3.676, "c": 5.707}, "sites": [["Dy", "2c", "1/3", "2/3", 0.25]], "relaxed_in": "RPBE", "starting_structure": "a measured one from the Crystallography Open Database"}, "notes_on_the_results": {"notes": ["Elastic constants in GPa (atoms relaxed under strains of about 2%, x along a and y in the plane of a and b): C₁₁ = 73.2, C₁₂ = 21.3, C₁₃ = 20.3, C₃₃ = 79.1, C₄₄ = 25.3.", "A polycrystal, by Hill's mean: bulk modulus 38.8 GPa, shear modulus 26.2 GPa, Young's modulus 64.1 GPa, Poisson's ratio 0.22."]}, "run_times": {"this_calculation": ["Our DFT code, RPBE relaxation in a fixed cell for the elastic constants, 2 runs (2 atoms, 7,260 k-points, 1 step): 3 to 5 s each on 4 vCPUs (AMD EPYC).", "Our DFT code, RPBE relaxation in a fixed cell for the elastic constants, 2 runs (2 atoms, 7,260 k-points, 3 steps): 12 to 16 s each on 16 vCPUs (AMD EPYC).", "Together these used 8.0 vCPU-minutes."]}}